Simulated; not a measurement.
{"formula": "IrSi3", "space_group": "P6_3mc", "property": "relaxed structure and ground state", "method": {"name": "r²SCAN+D3", "program": "dft", "in_general": "The crystal is relaxed with density functional theory in a plane-wave PAW code, using r²SCAN+D3, with spin. That is r²SCAN, a meta-GGA functional, with the D3(BJ) correction for dispersion forces. DFT starts from a learned potential's guess (PET-MAD or PET-OMat) where that lies near the starting structure, and from the starting structure too where the guess goes far. A few collinear magnetic orders are tried wherever a moment survives, and the relaxation keeps the starting symmetry unless such an order lowers it. All this is at 0 K, for perfectly ordered crystals, without zero-point energy, spin–orbit coupling or a Hubbard U. D3 adds an attraction between pairs of atoms, whose strength goes by their elements and their numbers of neighbours. It is used with Becke–Johnson damping and without its three-body term. D4 has one, but its pair terms differ too, since they depend on charges and have other fitted numbers. In the binding between layers, chains or molecules, that difference outweighed the triples in about half of 38 crystals that we compared. For some elements the pairs' strength can change abruptly with the number of neighbours, which put steps of up to 75 meV per atom in the energies of their measured crystals as we scaled the cells. Such steps turned up with Cr, Mn, Fe, Co, Ni, Ge, Mo, Tc, Ru, Pd, In, Sn, W, Re, Tl and Pb, though seldom with some of them."}, "structure": {"cell": {"a": 4.71, "c": 6.325}, "sites": [["Ir", "2b", "1/3", "2/3", 0], ["Si", "6c", 0.1677, 0.8323, 0.3304]], "relaxed_in": "r²SCAN+D3", "starting_structure": "a calculated one from the Materials Project", "before_relaxation": {"space_group": "P6_3mc", "cell": {"a": 4.778, "c": 6.423}, "sites": [["Ir", "2b", "1/3", "2/3", 0], ["Si", "6c", 0.1673, 0.8327, 0.3268]]}}, "values": {"volume_Å3_per_atom": 15.19, "density_g_per_cm3": 7.56, "formation_energy_eV_per_atom": 0.069, "band_gap_eV": 0.0, "magnetic_order": "none"}, "notes_on_the_results": {"notes": ["Relaxed IrSi₃: space group P6_3mc, 8 atoms in the primitive cell, 15.19 Å³ per atom, 7.56 g/cm³", "Neighbours: Ir has 9 Si (3 at 2.49 and 6 at 2.59 Å). Si has 4 Si (2 at 2.34 and 2 at 2.37 Å) and 3 Ir (1 at 2.49 and 2 at 2.59 Å).", "Formation energy: 0.069 eV per atom, from fcc Ir (space group Fm-3m) and Si (space group Fd-3m).", "Magnetism: no moments. No lower state came from starting with parallel or opposed spins.", "Band gap (r²SCAN+D3): none, so it is a metal. The density of states at the Fermi level, averaged over about 0.1 eV, is 0.69 per eV per atom."]}, "run_times": {"this_calculation": ["The learned potential PET-MAD, first guess at the structure, which DFT may not use (8 atoms): 11 s on 4 vCPUs (Intel Xeon).", "r²SCAN+D3 single point, 6 runs (8 atoms): from 5 s (384 k-points, light settings) to 10 s (384 k-points, spin-polarised, light settings) on 4 vCPUs (AMD EPYC), summing to 49 s.", "r²SCAN+D3 single point, 4 runs (16 atoms, 192 k-points, spin-polarised, light settings): 6 to 13 s each on 16 vCPUs (AMD EPYC), summing to 42 s.", "r²SCAN+D3 relaxation (8 atoms, 384 k-points, 6 steps): 11 s on 4 vCPUs (AMD EPYC).", "r²SCAN+D3 relaxation (8 atoms, 968 k-points, 5 steps): 6 s on 16 vCPUs (AMD EPYC).", "r²SCAN+D3 single point with band energies (8 atoms, 567 k-points, bands at 162 k-points): 14 s on 4 vCPUs (AMD EPYC).", "s-dftd3, D3 dispersion energies at several volumes (8 atoms): 1 s on 4 vCPUs (Intel Xeon).", "Together these used 19 vCPU-minutes."]}}